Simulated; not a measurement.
{"material": "amorphous La₇₁Ti₁₅Y₁₄ oxide", "family": "amorphous high-κ oxides", "design": {"base": "La", "second": "Ti", "second_percent": 15, "third": "Y", "third_percent": 14, "fourth": null, "fourth_percent": 0, "nitrogen": 0}, "nominal_atomic_percent": {"La": 27.57, "O": 61.17, "Ti": 5.83, "Y": 5.44}, "method": "One cell of this glass, which learned potentials quenched from the melt and DFT then relaxed. One cell's values scatter about the glass's. Springs kept the hot anions from pairing. So fast a quench leaves more disorder than a real glass has, and the composition may really crystallise or unmix. VASP then calculated the cells in r²SCAN+rVV10 at one k-point, without spin. A cell counts as relaxed if no force is over 0.15 eV/Å. A learned potential proposes how the ions follow a strain or a field, and directions in which it slides are pinned. That can leave one cell's modulus a fifth too high. The moduli are Voigt's averages, an upper bound. Neighbours are counted within 1.32 times the cation's usual distance to its three nearest anions, and their means are over the cations. The mean bond length averages each kind of bond's median. The formation energy is from the elements' crystals and molecules, whose runs had their own cutoff and k-meshes, with no correction. The electrons' responses are plain r²SCAN's. The spectrum is of independent electrons on a finer mesh, with the empty bands raised by HSE06's shift. Tauc's line is fitted where α is 30,000 to 200,000 per cm, and no gap is given where it ends well below the cells' lowest transitions. The index is at 633 nm, from ε∞ in a finite field, with that spectrum's dispersion.", "check_against_measurements": {"summary": "Against measurements on dense films and bulk glasses of oxides and oxynitrides, this method's mean error, and its root-mean-square error in a change, were: density 1% low and 5% (45 cases); Young's modulus 18% low and 21% (29 cases); index 1% high and 3% (34 cases); dielectric constant κ 3% low and 37% (76 cases); Tauc gap 13% low and 23% (31 cases, and 1 with no value). Over amorphous materials of all sorts, they were 1% high and 2% for 50 bond lengths, and 1% high and 13% for 53 coordination numbers. No formation energy or thermal conductivity was compared.", "properties": {"density": {"bar": "met", "least_change_taken_as_resolved": "12%"}, "Young's modulus": {"bar": "missed, with an error in a change of 21% (23% among films), against a bar of 11% and 64% for predicting no change", "least_change_taken_as_resolved": "26%"}, "refractive index": {"bar": "missed, with an error in a change of 4.1% among films, against a bar of 3.5% and 19% for predicting no change", "least_change_taken_as_resolved": "7%"}, "dielectric constant κ": {"bar": "missed, with an error in a change of 37% (45% among films), against a bar of 15% and 90% for predicting no change", "least_change_taken_as_resolved": "57%"}, "Tauc gap": {"bar": "missed, with an error in a change of 23%, against a bar of 9% and 39% for predicting no change", "least_change_taken_as_resolved": "26%"}, "mean bond length": {"bar": "missed, with an error in a change of 2.7% among films, against a bar of 2% and 22% for predicting no change", "least_change_taken_as_resolved": "4%"}, "mean coordination number": {"bar": "missed, with an error in a change of 13% (15% among films), against a bar of 10% and 69% for predicting no change", "least_change_taken_as_resolved": "17%"}}}, "known_limit": "In the comparison with measurements, five of nine films with much La or Zr had a calculated κ of 1.6 to 1.8 times the measured one, though two of LaLuO₃ had a third too little. So a rise in κ that comes from adding either may not be real.", "atoms_in_the_cell": {"La": 27, "O": 60, "Ti": 6, "Y": 5}, "density_g_per_cm3": 5.764, "youngs_modulus_gpa": 82.617, "mean_coordination": 6.316, "mean_bond_length_angstrom": 2.376, "formation_energy_ev_per_atom": -3.666, "bulk_modulus_gpa": 80.784, "shear_modulus_gpa": 31.07, "failures": [], "structure_from_the_learned_potential": {"cubic_cell_side_angstrom": 11.619, "positions_angstrom": {"La": [[8.231, 11.094, 5.807], [2.922, 7.245, 6.672], [7.661, 0.187, 2.206], [2.865, 11.167, 6.846], [6.651, 8.942, 8.226], [7.856, 4.459, 1.152], [9.195, 8.302, 3.09], [3.058, 10.701, 1.857], [6.441, 8.618, 0.576], [11.103, 10.593, 0.953], [0.737, 6.777, 1.246], [0.76, 8.865, 4.71], [8.558, 5.068, 9.169], [0.041, 2.437, 6.895], [2.285, 8.9, 9.961], [0.542, 5.096, 4.637], [1.998, 1.207, 10.27], [6.189, 2.112, 8.238], [11.072, 10.369, 7.857], [0.672, 5.631, 9.057], [5.469, 9.123, 4.767], [5.471, 2.476, 4.524], [8.904, 3.189, 4.68], [6.258, 5.571, 6.594], [11.184, 2.815, 1.584], [4.136, 4.921, 9.799], [8.355, 11.117, 10.338]], "O": [[3.981, 4.843, 6.951], [1.926, 4.898, 11.266], [1.257, 0.322, 2.678], [4.177, 0.875, 3.072], [2.852, 6.741, 8.984], [0.651, 6.426, 6.712], [1.64, 10.613, 11.555], [9.934, 0.886, 2.22], [4.734, 9.13, 10.518], [8.616, 10.525, 8.059], [7.71, 8.837, 10.277], [4.953, 6.751, 4.114], [7.252, 6.812, 2.038], [1.164, 4.606, 2.332], [11.151, 1.304, 11.05], [2.252, 6.794, 4.319], [7.862, 6.784, 7.624], [0.001, 2.587, 4.035], [6.169, 11.46, 9.282], [9.551, 4.14, 2.598], [2.144, 2.939, 5.631], [5.225, 7.71, 6.857], [3.207, 9.386, 5.288], [4.375, 1.771, 6.543], [1.654, 9.238, 7.759], [3.368, 11.099, 9.227], [0.529, 7.42, 10.675], [6.87, 2.316, 1.453], [7.538, 9.932, 3.815], [6.965, 3.261, 6.335], [10.901, 6.991, 4.149], [10.837, 9.95, 3.31], [9.7, 3.647, 11.438], [4.045, 2.715, 8.984], [1.746, 3.586, 8.216], [3.235, 6.325, 1.582], [10.672, 3.539, 8.848], [9.924, 1.149, 5.884], [6.834, 4.402, 3.705], [8.417, 1.883, 9.566], [4.598, 8.849, 2.43], [3.857, 3.551, 2.841], [10.169, 4.583, 6.013], [8.666, 10.035, 1.013], [2.216, 2.505, 1.058], [4.49, 4.115, 0.281], [3.938, 0.597, 11.538], [6.119, 10.487, 6.466], [1.905, 8.584, 2.414], [0.842, 11.147, 5.668], [7.39, 1.243, 4.337], [10.49, 9.991, 10.194], [10.234, 6.689, 8.763], [10.227, 9.04, 6.106], [10.482, 8.015, 1.137], [6.284, 4.531, 8.845], [0.907, 0.699, 8.213], [6.155, 10.916, 0.343], [7.748, 6.902, 4.806], [8.374, 6.143, 11.079]], "Ti": [[6.616, 6.188, 3.601], [3.222, 3.222, 7.168], [2.772, 4.33, 1.198], [10.036, 2.451, 10.15], [3.384, 7.425, 2.95], [4.882, 10.998, 10.448]], "Y": [[9.913, 6.88, 6.47], [11.164, 0.374, 4.101], [9.809, 7.906, 10.642], [4.755, 2.152, 1.209], [2.247, 2.184, 3.437]]}}, "structure_relaxed_by_dft": {"cubic_cell_side_angstrom": 11.617, "positions_angstrom": {"La": [[8.274, 11.071, 5.795], [2.935, 7.205, 6.642], [7.675, 0.2, 2.201], [2.882, 11.153, 6.816], [6.68, 8.932, 8.206], [7.875, 4.485, 1.174], [9.162, 8.285, 3.096], [3.094, 10.704, 1.836], [6.448, 8.635, 0.567], [11.133, 10.587, 0.965], [0.75, 6.786, 1.243], [0.745, 8.889, 4.707], [8.556, 5.071, 9.175], [0.054, 2.437, 6.897], [2.312, 8.895, 9.934], [0.481, 5.11, 4.601], [2.014, 1.214, 10.261], [6.211, 2.096, 8.236], [11.089, 10.351, 7.89], [0.692, 5.62, 9.078], [5.506, 9.091, 4.756], [5.466, 2.443, 4.536], [8.892, 3.177, 4.681], [6.278, 5.553, 6.58], [11.191, 2.836, 1.585], [4.121, 4.879, 9.764], [8.354, 11.121, 10.333]], "O": [[4.006, 4.774, 6.909], [1.916, 4.882, 11.25], [1.259, 0.318, 2.659], [4.194, 0.873, 3.058], [2.862, 6.719, 8.968], [0.656, 6.388, 6.726], [1.663, 10.605, 11.54], [9.938, 0.908, 2.222], [4.716, 9.13, 10.562], [8.637, 10.563, 8.058], [7.714, 8.832, 10.26], [4.839, 6.742, 4.133], [7.166, 6.787, 2.016], [1.153, 4.625, 2.316], [11.152, 1.323, 11.057], [2.174, 6.806, 4.288], [7.894, 6.777, 7.585], [0.023, 2.601, 4.036], [6.18, 11.458, 9.275], [9.576, 4.187, 2.622], [2.164, 2.823, 5.663], [5.225, 7.675, 6.893], [3.224, 9.379, 5.251], [4.416, 1.717, 6.557], [1.666, 9.212, 7.721], [3.386, 11.079, 9.2], [0.54, 7.444, 10.681], [6.874, 2.348, 1.455], [7.533, 9.942, 3.787], [6.982, 3.239, 6.34], [10.835, 7.007, 4.209], [10.788, 9.968, 3.335], [9.705, 3.684, 11.43], [4.05, 2.656, 8.989], [1.783, 3.581, 8.246], [3.23, 6.326, 1.598], [10.691, 3.543, 8.851], [9.928, 1.169, 5.879], [6.8, 4.426, 3.768], [8.42, 1.891, 9.591], [4.603, 8.852, 2.423], [3.857, 3.547, 2.846], [10.126, 4.594, 6.02], [8.677, 10.026, 1.004], [2.213, 2.513, 1.052], [4.487, 4.131, 0.282], [3.951, 0.619, 11.516], [6.155, 10.467, 6.45], [1.881, 8.622, 2.395], [0.852, 11.168, 5.65], [7.395, 1.234, 4.334], [10.499, 9.991, 10.205], [10.237, 6.695, 8.795], [10.217, 9.056, 6.133], [10.441, 7.953, 1.16], [6.29, 4.517, 8.846], [0.886, 0.698, 8.222], [6.158, 10.945, 0.346], [7.558, 7.034, 4.751], [8.334, 6.15, 11.075]], "Ti": [[6.497, 6.194, 3.578], [3.238, 3.166, 7.183], [2.771, 4.338, 1.186], [10.046, 2.469, 10.157], [3.354, 7.452, 2.953], [4.885, 11.001, 10.44]], "Y": [[9.963, 6.879, 6.522], [11.167, 0.395, 4.092], [9.805, 7.905, 10.665], [4.768, 2.171, 1.2], [2.264, 2.165, 3.438]]}}, "run_times": ["melt and quench on the learned potential PET-MAD-S 1.6 (with VASP's single points, to correct its pressure), 6 runs (98 to 103 atoms): 5,038 to 8,353 s each on 4 vCPUs (AMD EPYC, Intel Xeon).", "r²SCAN+rVV10 relaxation in VASP, 6 runs (98 to 103 atoms): 620 to 3,393 s each on 16 vCPUs (AMD EPYC, Intel Xeon).", "r²SCAN response to a field in VASP, 4 runs (98 to 103 atoms): 2,394 to 4,743 s each on 16 vCPUs (AMD EPYC, Intel Xeon).", "r²SCAN+rVV10 force constants in VASP, 4 runs (98 to 103 atoms): 1,787 to 4,507 s each on 16 vCPUs (AMD EPYC, Intel Xeon).", "r²SCAN+rVV10 elastic constants in VASP, 6 runs (98 to 103 atoms): 1,808 to 3,738 s each on 16 vCPUs (AMD EPYC, Intel Xeon).", "HSE06 levels in VASP, 4 runs (98 to 103 atoms): 411 to 1,087 s each on 16 vCPUs (AMD EPYC, Intel Xeon).", "r²SCAN optical spectrum in VASP, 4 runs (98 to 103 atoms): 1,030 to 2,416 s each on 16 vCPUs (AMD EPYC, Intel Xeon)."]}